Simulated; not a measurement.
{"formula": "Sc2PTe", "space_group": "R-3m", "property": "orbital make-up of the electronic states", "method": {"name": "r²SCAN, with Löwdin's projections of the states", "program": "our DFT code", "known_error": "In our tests on 61 crystals, our DFT code and VASP agreed within 0.05 eV on a centre and 1 point on a share nine times in ten, but another choice of orbitals often changes a share by 10 to 60% of itself, and typically moves a centre by 0.1 eV, or by 0.3 for an early metal's d and 0.7 for a metal's p."}, "notes": ["Our DFT code projects the states on free atoms' orbitals, made orthogonal by Löwdin's method, and our own script averages over energy, so counts and shares are approximate.", "A shell's centre is the mean energy of the middle 80% of its filled states, over all its element's atoms, and its marks are the means around their 10% and 90% points. Its count includes its share of the bonds, so a formally empty shell has one too.", "Energies are from the Fermi level, and states are counted down to −17 eV. A shell may have gaps between its marks, so its centre is a mean and needn't be a level. Weight in a distant band can pull a mark far out, and the centre too.", "Densities of states are of both spins, and are converged to about 5%, except beside narrow peaks and in dips. Those at the Fermi level are averaged over about 0.1 eV, so beside a steep edge they take in its tail.", "The rest of the states lies in shells that aren't named, such as most elements' outer s, or in no orbital, as between the atoms. Most metals' empty p shells aren't projected on, so their neighbours' counts and shares take in part of that weight.", "The d shell of Sc is wide enough to take in part of the neighbours' states, so its weight in the filled states and at the Fermi level can be too high.", "These states are calculated without spin–orbit coupling, which would split Te 5p."], "caution": "The crystal's structure or ground state is in some doubt; see the notes after the results.", "values": {"filled_shells": {"Sc 3d": {"electrons_per_atom": 1.9, "centre_eV": -2.95, "lower_mark_eV": null, "upper_mark_eV": -0.3}, "P 3p": {"electrons_per_atom": 4.1, "centre_eV": -3.53, "lower_mark_eV": -5.1, "upper_mark_eV": -2.6}, "Te 5s": {"electrons_per_atom": 1.7, "centre_eV": -12.24, "lower_mark_eV": -12.9, "upper_mark_eV": -11.0}, "Te 5p": {"electrons_per_atom": 4.7, "centre_eV": -3.84, "lower_mark_eV": -5.4, "upper_mark_eV": -2.2}}, "states_at_the_fermi_level_per_eV_per_atom": 0.45, "mean_states_per_eV_per_atom_in_ranges_from_the_fermi_level": {"−1.5 to 0 eV": 0.18, "−0.3 to 0 eV": 0.4, "0 to 0.3 eV": 0.49, "0 to 1.5 eV": 0.75}, "shares_at_the_fermi_level_percent": {"Sc 3d": 85, "Te 5p": 5, "P 3p": 3, "the rest": 7}, "states_at_the_fermi_level_per_eV_per_atom_of_its_element": {"Sc 3d": 0.76, "P 3p": 0.053, "Te 5s": 0.005, "Te 5p": 0.083}}, "structure": {"cell": {"a": 3.902, "c": 19.936}, "sites": [["Sc", "6c", 0, 0, 0.2646], ["P", "3a", 0, 0, 0], ["Te", "3b", 0, 0, 0.5]], "relaxed_in": "r²SCAN", "starting_structure": "a calculated one from the Alexandria database"}, "ground_state": {"method": "r²SCAN", "program": "our DFT code", "energy_above_hull_meV_per_atom": 36, "magnetic_order": "none"}, "notes_on_the_results": {"notes": ["Part of Sc 3d lies far down, among the s bands, which pull its lower mark down to −7.7 eV, so that isn't given as a value.", "Within 1.5 eV of the Fermi level the density of states, per eV and atom and averaged over about 0.1 eV, is highest (1.54) at the upper end of that range. Within 1.5 eV of the Fermi level it is lowest (0.049) at −1.25 eV.", "The remaining notes are on the crystal's structure and ground state.", "The crystal lies 36 meV per atom above another structure of this formula, one built by analogy with a form of Sc₂CTe, in space group P6_3/mmc."]}, "run_times": {"this_property": ["Our DFT code, r²SCAN single point with density of states (4 atoms, 11×11×11 k-mesh, 20×20×20 k-mesh for the density of states): 16 s on 16 vCPUs (AMD EPYC)."]}}